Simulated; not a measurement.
{"formula": "Cu2HgSiTe3S", "space_group": "Cm", "property": "point defect", "of": {"defect": "S vacancy"}, "method": {"name": "HSE06 supercell at one k-point, with the atoms held where r²SCAN+rVV10 left them after a search in PBEsol, and corrected for its size", "program": "VASP 6.6.1, with our DFT code for the band gap and the permittivities, our DFT code for the step to the valence-band top, and pydefect 0.10.1 for the correction", "known_error": "Seven anion vacancies' levels were 0.5 eV from measured ones on average. Any check of this hybrid's levels against measurement, here or in the notes, used r²SCAN's step from the supercell's highest filled level to the valence-band top. None was repeated with the hybrid's own step, which is used here. That step is calculated in our DFT code, and is taken to be the same in VASP."}, "notes": ["The remaining notes are on the crystal's structure and ground state.", "r²SCAN+rVV10 puts Cu's and Ag's filled d levels too high, so such a compound's gap is typically 0.6 to 1.1 eV too narrow, and can close."], "caution": "Some of these results are doubtful; see the notes after them.", "values": {"host_band_gap_eV": 0.79, "stable_charges": [0, -1, -2], "transition_levels": [{"charges": "0/-1", "above_valence_band_eV": 0.69, "below_conduction_band_eV": 0.09}, {"charges": "-1/-2", "above_valence_band_eV": 0.78, "below_conduction_band_eV": 0.0}]}, "structure": {"cell": {"a": 8.411, "b": 8.466, "c": 7.002, "beta": 125.91}, "sites": [["Cu", "4b", 0, 0.2233, 0], ["Hg", "2a", 0.5018, 0, 0.4775], ["Si", "2a", 0.0093, 0, 0.455], ["Te", "2a", 0.6353, 0, 0.1895], ["Te", "4b", 0.1296, 0.2261, 0.7465], ["S", "2a", 0.0992, 0, 0.2227]], "relaxed_in": "r²SCAN+rVV10", "starting_structure": "a calculated one from the Open Quantum Materials Database"}, "ground_state": {"method": "r²SCAN+rVV10", "program": "our DFT code", "energy_above_hull_meV_per_atom": 45, "magnetic_order": "none"}, "notes_on_the_results": {"notes": ["Charges from +2 to −2 were calculated, in a supercell of 48 atoms whose images lie 11.0 Å apart. There, at one mean-value k-point, away from Γ, VASP relaxed 17 defect structures with PBEsol, and then, with r²SCAN+rVV10, the best at each charge that the defect held. A relaxation stops, often at its first step in the second functional, once it is predicted to gain under 4 meV more in the first or 8 meV in the second, and that gain is counted. One that runs out of steps may have up to 50 meV left. The size correction (after Kumagai and Oba) uses a static permittivity of 12.1 to 16.6 by axis, from our DFT code's perturbation theory with r²SCAN. That functional gives this crystal a direct gap of only 0.38 eV, so the permittivity is a rough one, from a coarse k-mesh that avoids the points of high symmetry.", "VASP then ran HSE06 on three of the defect's structures and on the perfect cell, with the atoms held. Those are the states that were stable in r²SCAN or might become so, and the hybrid hasn't tested any other charge. The valence-band top is the perfect cell's highest level, moved by HSE06's own step from its k-point to the true top, and the gap of 0.8 eV is HSE06's by our DFT code. These values leave out spin–orbit coupling, which narrows the ground state's gap by 0.06 eV. The step from the perfect cell's highest filled level to the valence-band top is 0.44 eV, by two HSE06 runs in our DFT code on r²SCAN+rVV10's structures: the perfect supercell at its one k-point, and the crystal's own cell on a k-mesh. Having only one k-point shifts that level, usually downwards through the exact exchange, and counting the step from it cancels that error.", "As the Fermi level rises through the gap, the defect's charge goes from 0 to −1, then −2. (0/−1) lies 0.69 eV above the valence-band top and 0.09 eV below the conduction-band bottom. (−1/−2) lies 0.78 eV above the valence-band top and 0.00 eV below the conduction-band bottom. No positive state was found to be stable in the gap.", "Counting from the valence-band top, the study from r²SCAN+rVV10's energies, in the same gap, has no level in the gap.", "At a charge of 0, one Hg atom nearby moves 2.6 Å, into the empty site, and then has 1 Si at 2.65 Å and 2 Cu at 2.70 to 2.78 Å. At a charge of −1, with one unpaired electron and 45% of the atoms' spin on one Si, one Hg and one Te, one Hg atom nearby moves 2.6 Å, into the empty site, and then has 2 Cu at 2.66 to 2.69 Å and 1 Si at 2.69 Å. At a charge of −2, one Cu atom nearby moves 1.4 Å towards the site, and then has 1 Si at 2.32 Å, 1 Hg at 2.61 Å, 1 Cu at 2.66 Å and 1 Te at 2.77 Å.", "That near the conduction-band bottom, and at so high a charge, (−1/−2) may not lie in the gap at all, given the error of the correction for the cell's size.", "At a charge of 0 and −1 it has in effect become Hg on S's site beside a vacancy of Hg. No barrier to that change was calculated, so a plain vacancy may persist, with other levels. Only the nearest neighbours are listed, so longer bonds may be left out.", "The charge −1 is stable by only 0.05 eV, which is within this method's error, so it may not be stable at all."]}, "run_times": {"this_property": ["Our DFT code, r²SCAN single point, 2 runs (8 atoms): 10 s (48 k-points) and 29 s (200 k-points) on 4 vCPUs (AMD EPYC).", "Our DFT code, r²SCAN single point with band energies (8 atoms, 120 k-points, bands at 172 k-points): 16 s on 16 vCPUs (AMD EPYC).", "Our DFT code, r²SCAN single point with band energies (8 atoms, 120 k-points, bands at 10 k-points): 18 s on 4 vCPUs (AMD EPYC).", "Our DFT code, HSE06 single point with band energies, 2 runs (8 atoms, 75 k-points): 2.0 min (bands at 2 k-points) and 2.6 min (bands at 5 k-points) on 16 vCPUs (AMD EPYC).", "Our DFT code, HSE06 single point (8 atoms, 75 k-points): 38 s on 16 vCPUs (AMD EPYC).", "Our DFT code, r²SCAN single point with band energies (8 atoms, 100 k-points, bands at 4 k-points): 21 s on 4 vCPUs (Intel Xeon Platinum 8488C).", "Our DFT code, r²SCAN DFPT permittivity and Born charges with their ground state (8 atoms, 45 k-points): 9.5 min on 4 vCPUs (Intel Xeon 6975P-C).", "Our DFT code, r²SCAN DFPT Γ-point phonons with their ground state (8 atoms, 45 k-points): 36 min on 4 vCPUs (AMD EPYC 9R45).", "pydefect, finite-size charge corrections, 18 runs: 2 to 3 s each on 4 vCPUs (AMD EPYC), summing to 45 s.", "Our DFT code, HSE06 single point of the perfect supercell for the step to the valence-band top (48 atoms, 1 k-point): 34 s on 16 vCPUs (Intel Xeon).", "Our DFT code, HSE06 single point with band edges for the step to the valence-band top (8 atoms, 125 k-points): 43 s on 16 vCPUs (Intel Xeon).", "Its runs, timed or not, include those on the perfect crystal, and the semilocal search for the defect's structures."]}}